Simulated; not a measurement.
{"formula": "AgInHfS4", "space_group": "Imma", "property": "relaxed structure and formation energy", "method": {"name": "r²SCAN", "program": "dft", "known_error": "On compounds other than oxides and halides in our tests, it missed measured formation enthalpies by 0.06 eV per atom and volumes by 1.6% on average. Its competing phases and elements may have used any of our builds. Put on one zero, their energies agreed within 0.13 meV per atom in nine of ten, but about one magnetic run in fifty ended in another state."}, "notes": ["A learned potential took the relaxation's first steps, and DFT finished it. No distortion of lower symmetry was looked for, except any that an order of spins or orbitals brings, so the crystal may be unstable against one.", "The values with spin–orbit coupling rest on a further run, with no atom moved. All the others leave it out.", "The hull is built from a list of measured and predicted phases of these elements, in the same method. Most of those were relaxed by a learned potential and then loosely by DFT, which in a few left the potential's cell as it was.", "In our tests the cohesive energies of 22 transition metals missed by 0.4 eV per atom on average, and a compound carries its elements' errors in proportion.", "A label such as S1 counts that element's sites, in the structure's order.", "Our list of phases has no other structure of this formula, so none was compared.", "r²SCAN puts Cu's and Ag's filled d levels too high, so such a compound's gap is typically 0.6 to 1.1 eV too narrow, and can close."], "values": {"formation_energy_eV_per_atom": -1.086, "energy_above_hull_meV_per_atom": 17, "cohesive_energy_eV_per_atom": 4.44, "band_gap_eV": 1.0, "gap_is_direct": true, "least_direct_gap_eV": 1.0, "density_g_per_cm3": 5.59, "volume_Å3_per_atom": 22.48, "magnetic_order": "none", "formation_energy_with_spin_orbit_eV_per_atom": -1.083, "band_gap_with_spin_orbit_eV": 0.99, "least_direct_gap_with_spin_orbit_eV": 0.99, "dimensions_of_bonding": 3, "is_polar": false, "nearest_neighbours_Å": {"Ag–S": 2.51, "Hf–S": 2.56, "In–S": 2.6}, "neighbours": {"Ag": "4 S (2 at 2.51 and 2 at 2.52 Å) [AgS₄ tetrahedron]", "In": "6 S (4 at 2.60 and 2 at 2.74 Å) [InS₆ octahedron, angles 83 to 97°]", "Hf": "6 S (4 at 2.56 and 2 at 2.58 Å) [HfS₆ octahedron, angles 86 to 94°]", "S1": "1 Ag at 2.52 Å, 2 Hf at 2.56 Å and 1 In at 2.74 Å", "S2": "1 Ag at 2.51 Å, 1 Hf at 2.58 Å and 2 In at 2.60 Å"}, "shortest_distances_of_other_pairs_Å": {"Hf–Hf": 3.74, "In–In": 3.8, "In–Hf": 3.84}, "lowest_mixture_of_other_formulas": [{"formula": "AgInS2", "space_group": "I-42d", "share_of_atoms": 0.571, "formation_energy_eV_per_atom": -0.576, "structure_is_from": "the Materials Project"}, {"formula": "HfS2", "space_group": "P-3m1", "share_of_atoms": 0.429, "formation_energy_eV_per_atom": -1.804, "structure_is_from": "the Materials Project"}], "energy_above_that_mixture_meV_per_atom": 17}, "structure": {"cell": {"a": 7.488, "b": 7.605, "c": 11.055}, "sites": [["Ag", "4e", 0, 0.25, 0.6219], ["In", "4a", 0, 0, 0], ["Hf", "4c", 0.25, 0.25, 0.25], ["S", "8h", 0, 0.0212, 0.2471], ["S", "8i", 0.2347, 0.25, 0.0169]], "relaxed_in": "r²SCAN", "before_relaxation": {"source": "a calculated one from the Alexandria database", "space_group": "Imma", "cell": {"a": 7.502, "b": 7.669, "c": 11.142}, "sites": [["Ag", "4e", 0, 0.25, 0.6226], ["In", "4a", 0, 0, 0], ["Hf", "4c", 0.25, 0.25, 0.25], ["S", "8h", 0, 0.0228, 0.2483], ["S", "8i", 0.2352, 0.25, 0.0179]]}}, "notes_on_the_results": {"notes": ["Through its 4 S, Ag shares corners with 6 In and 6 Hf. Through its 6 S, In shares edges with 2 In and 4 Hf, and corners with 6 Ag. Through its 6 S, Hf shares edges with 4 In and 2 Hf, and corners with 6 Ag.", "The formation energy is relative to fcc Ag, tetragonal In, hcp Hf and orthorhombic S₈.", "No moments survive from a start with parallel spins.", "The band gap is direct, at Γ."]}, "run_times": {"relaxation_and_ground_state": ["The learned potential PET-MAD, first guess at the structure, which DFT may not use (14 atoms): 16 s on 4 vCPUs (AMD EPYC).", "r²SCAN single point, 4 runs (14 atoms): from 11 s (48 k-points) to 23 s (128 k-points) on 4 vCPUs (AMD EPYC), summing to 73 s.", "r²SCAN relaxation (14 atoms, 72 k-points, 5 steps): 11 s on 16 vCPUs (AMD EPYC).", "r²SCAN single point with band energies (14 atoms, 72 k-points, bands at 92 k-points): 16 s on 16 vCPUs (AMD EPYC).", "r²SCAN single point with band energies (14 atoms, 72 k-points, bands at 4 k-points): 15 s on 4 vCPUs (AMD EPYC).", "r²SCAN+SOC single point with band energies (14 atoms, 48 k-points, bands at 9 k-points): 15 s on 16 vCPUs (AMD EPYC).", "Together these used 18 vCPU-minutes."]}}